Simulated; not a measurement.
{"material": "amorphous Zr₆₁Si₂₉Y₁₀ oxide", "nominal_atomic_percent": {"O": 66.1, "Si": 9.83, "Y": 3.39, "Zr": 20.68}, "how_its_cells_were_made": "The learned potential PET-MAD-S 1.6 cooled 6 melts of about 101 atoms (starting temperature 3800 to 4300 K) at 84 to 95 K/ps, with its pressure corrected to DFT's, to 45% of their starting temperature, and then to 300 K in a few ps. VASP, in r²SCAN+rVV10 without spin, then relaxed each glass's atoms and volume at 0 K. Springs kept the hot anions from pairing. So fast a quench leaves more disorder than a real glass has, and the composition may really crystallise or unmix.", "cell": "Number 3 of 6. One cell's values scatter about the glass's.", "atoms_in_the_cell": {"O": 65, "Si": 10, "Y": 2, "Zr": 21}, "structure": {"method": "A learned potential's quench, last relaxed in r²SCAN+rVV10 by our DFT code.", "cubic_cell_side_angstrom": 10.731, "positions_angstrom": {"O": [[10.01, 7.1, 3.96], [6.7, 10.4, 0.65], [9.19, 4.03, 0.08], [3.15, 3.83, 2.01], [1.89, 0.05, 7.13], [8.15, 6.14, 5.52], [10.03, 8.58, 10.08], [5.71, 4.87, 1.68], [9.2, 7.64, 1.72], [5.09, 1.88, 0.28], [4.67, 2.66, 4.13], [1.52, 4.28, 8.21], [7.3, 1.23, 4.28], [9.17, 5.83, 8.24], [3.03, 1.23, 1.87], [9.15, 10.25, 3.79], [10.4, 10.69, 8.54], [4.15, 9.48, 7.6], [1.77, 1.02, 4.28], [6.69, 6.77, 7.54], [1.06, 9.84, 1.54], [3.11, 5.79, 3.69], [7.54, 6.91, 10.02], [4.2, 8.31, 2.78], [3.38, 5.9, 7.56], [1.52, 4.2, 0.02], [9.14, 8.68, 6.02], [6.24, 7.7, 1.27], [6.51, 4.29, 4.44], [8.91, 0.42, 6.56], [0.87, 9.14, 4.73], [1.72, 1.06, 10.23], [6.71, 1.6, 7.58], [6.85, 9.13, 3.41], [0.14, 2.07, 6.03], [3.61, 9.77, 4.84], [8.25, 5.4, 3.03], [9.68, 3.03, 8.18], [10.68, 2.87, 3.55], [7.4, 2.25, 9.87], [4.51, 7.0, 9.5], [9.16, 10.13, 1.27], [4.83, 0.87, 5.83], [0.3, 8.18, 7.55], [5.22, 3.66, 7.08], [0.83, 6.49, 9.52], [6.05, 9.23, 6.08], [6.02, 6.68, 3.76], [4.08, 7.35, 5.66], [10.61, 5.33, 2.03], [1.74, 9.02, 9.66], [6.72, 4.78, 9.26], [3.01, 6.42, 0.66], [8.06, 2.16, 1.74], [3.82, 1.81, 8.85], [7.84, 9.86, 9.16], [1.55, 7.56, 2.59], [5.33, 0.35, 2.45], [4.14, 10.15, 10.71], [1.33, 6.63, 5.63], [4.27, 4.23, 10.06], [10.55, 4.67, 6.2], [2.13, 3.5, 5.0], [8.39, 3.16, 5.83], [9.63, 1.49, 10.44]], "Si": [[5.19, 0.35, 0.8], [4.62, 10.02, 6.1], [1.01, 2.37, 4.64], [0.5, 8.04, 9.14], [9.53, 6.34, 2.61], [9.82, 3.24, 6.58], [7.23, 5.75, 4.31], [7.61, 6.02, 8.63], [5.8, 8.03, 2.81], [8.54, 2.57, 0.23]], "Y": [[8.62, 3.16, 3.61], [2.85, 8.61, 0.99]], "Zr": [[8.48, 0.88, 8.54], [2.91, 0.08, 8.79], [1.87, 5.45, 1.99], [5.6, 2.87, 8.92], [0.11, 10.19, 6.58], [3.03, 2.49, 0.36], [3.71, 0.93, 3.75], [6.16, 2.52, 5.81], [5.73, 5.96, 0.06], [10.55, 4.53, 9.41], [7.81, 9.96, 5.37], [10.55, 9.02, 2.92], [9.99, 6.85, 6.05], [2.83, 5.51, 9.49], [4.83, 7.42, 7.45], [4.61, 4.49, 3.27], [8.0, 8.78, 0.08], [2.62, 7.87, 4.42], [7.57, 0.21, 2.49], [0.08, 10.58, 10.62], [2.01, 4.92, 6.36]]}}, "density": {"method": "The volume that VASP's r²SCAN+rVV10 gave after the learned potential's quench.", "known_error": "It was 4% from the measured density (root mean square) in 45 oxide glasses and dense films.", "g_per_cm3": 4.59}, "thermal_conductivity": {"method": "Calculated by the harmonic theory of Allen and Feldman, in r²SCAN+rVV10 without spin, by our plane-wave PAW DFT code. That relaxed the cell's atoms again at its volume, to 0.003 eV/Å, and found its force constants by perturbation theory, at 500 eV and Γ. They were interpolated to 4×4×4 wavevectors, with the long-ranged forces of the Born charges. A mode's diffusivity sums its couplings to the others by the heat flux, and we gave that sum's delta function a Gaussian's standard deviation of 1.3 meV, which is four spacings of the lower half of the modes. The modes have Bose–Einstein statistics, and the structure is frozen at every temperature. Anharmonicity, the long free paths of sound waves, any electrons' heat and a film's interfaces are left out.", "known_error": "It usually reads low, and it failed its check on films. For about 55 bulk oxide glasses at room temperature, it gave a median 0.8 of the measured value, and 0.65 to 1.1 for eight in ten. About a quarter of those were measured as diffusivities, which we multiplied by our own heat capacities. For 19 oxide and nitride films the median was 0.8 too, but that range was 0.5 to 1.6, and it predicted the changes between one laboratory's films no better than assuming none. In–Zn and In–Ga–Zn oxides read 0.45 to 0.75, and no oxide of Hf or Zr could be checked. Other temperatures are nearly unchecked, and the cold values can be much lower still, as Si₃N₄'s was at 100 K.", "at_300_k_w_per_m_k": 0.887, "along_x_y_and_z_at_300_k_w_per_m_k": [0.944, 0.821, 0.897], "by_temperature_w_per_m_k": {"100 K": 0.432, "150 K": 0.609, "200 K": 0.735, "250 K": 0.823, "300 K": 0.887, "400 K": 0.968, "500 K": 1.01, "600 K": 1.04}}, "dielectric_response": {"method": "Perturbation theory in r²SCAN+rVV10 by our DFT code, on a shifted 2×2×2 mesh, with the ions' part from the harmonic modes at Γ. One soft mode can dominate that part in a cell.", "known_error": "These weren't themselves checked against measurements. In 356 oxide cells both constants were a median 2% above those of a method in VASP, whose static constant erred by about 25% against measured oxides. That one was 1.6 to 1.8 times too high for five of nine films with much La or Zr, and only 0.4 to 0.6 of the four highest measured constants, those of Nb₂O₅, SrTa₂O₆, LaLuO₃ and a bismuth borate.", "electronic_dielectric_constant": 3.89, "static_dielectric_constant": 15.3, "mean_born_charges_e": {"O": -2.27, "Si": 3.49, "Y": 3.76, "Zr": 5.01}}, "run_times": ["r²SCAN+rVV10 relaxation, perturbation theory with a field and Allen–Feldman sums in our DFT code (98 atoms): 490 s on 16 vCPUs (AMD EPYC)."]}